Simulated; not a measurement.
{"formula": "SnGe3Te4", "space_group": "R3m", "property": "infrared spectrum", "method": {"name": "r²SCAN+rVV10, from the harmonic vibrations at Γ and the Born charges, with the response to a field in r²SCAN", "program": "dft", "known_error": "In our tests of r²SCAN on 200 measured infrared and Raman lines of 41 crystals, half of the frequencies were within 1.6% and nine in ten within 7%, soft ones worst, but no intensity was compared with a measurement."}, "notes": ["By symmetry, the optical modes are 5A1 + 7E, seen in both Raman and infrared spectra; and 2A2, seen in neither.", "The lines are at their harmonic, transverse frequencies. Stability away from Γ wasn't calculated. Intensities are areas, averaged over directions and for a mole of the formula as it's written. A relative one has the largest as 100, and is null where symmetry forbids the line. Brackets give the direction of the field that is absorbed. Only the main shares of the kinetic energy are given. A line with no motion named may still stretch bonds.", "The remaining notes are on the crystal's structure and ground state.", "The ground state's two gaps alone don't show whether spin–orbit coupling has inverted the bands."], "caution": "Some of these results are doubtful; see the notes after them.", "structure": {"cell": {"a": 8.494, "c": 11.069}, "sites": [["Sn", "3a", 0, 0, 0], ["Ge", "9b", 0.1666, 0.8334, 0.315], ["Te", "3a", 0, 0, 0.5189], ["Te", "9b", 0.1694, 0.8306, 0.8517]], "relaxed_in": "r²SCAN+rVV10", "starting_structure": "an ordered model of a disordered alloy, made by putting other elements into a structure from the Materials Project or the Crystallography Open Database and relaxing it with the learned potential PET-OMat"}, "values": {"infrared_active_lines": 12, "strongest_line_cm-1": null}, "ground_state": {"method": "r²SCAN+rVV10", "program": "dft", "energy_above_hull_meV_per_atom": 38, "magnetic_order": "none"}, "notes_on_the_results": {"notes": ["In r²SCAN+rVV10 the gap is only 0.10 eV, which is too small for us to rely on the response to a field. So the spectrum's numbers are only as calculated, and none but the number of lines counts as a value.", "The Born charges, as means over directions and each element's atoms, are 6.08 for Sn, 4.04 for Ge and −4.55 for Te.", "The highest longitudinal wave lies at 159 cm⁻¹.", "Spin–orbit coupling may invert the bands, and these values, which leave it out, could then be far off.", "The remaining notes are on the crystal's structure and ground state.", "In r²SCAN+rVV10, a gap as narrow as this crystal's is often half the real one, or less."]}, "run_times": {"this_property": ["r²SCAN+rVV10 finite-difference Γ-point phonons with their ground state (8 atoms, 196 k-points): 7 s on one H100 GPU.", "r²SCAN DFPT permittivity and Born charges with their ground state (8 atoms, 196 k-points, 2,000-point k-mesh for the density and further k-points of its own for the field's response): 80 s on 16 vCPUs (AMD EPYC).", "Together these used 21 vCPU-minutes and 7 s of an H100."]}}